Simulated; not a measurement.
{"formula": "Ba4MnTaO8", "space_group": "Cmmm", "property": "surface energy and band edges", "of": {"face": "(0 1 0)", "termination": "Ba2O2, with MnTaO4 at 1.94 Å beneath it as cut"}, "method": {"name": "r²SCAN+U (U = 1.7 eV on Mn) on a slab, with HSE06 for the band edges that are marked so", "program": "dft", "known_error": "Magnets with a gap are untested, and on ten faces of other crystals ionisation energies were on average 0.8 eV too low in r²SCAN and 0.4 eV off in HSE06, and up to 1.7 and 1.1 too low. No slab in those tests had a U."}, "notes": ["The slab was started in the crystal's magnetic order, and no other was tried at the face.", "The moments are sizes, for each element's outermost atoms, however deep those lie. Each is within a sphere whose radius is about 0.4 of its atom's shortest bond, so a change in that bond at the face changes the value by that alone.", "The cut breaks 11.8 Ba–O (2.67 to 2.71 Å) bonds per nm², for the two new faces together.", "In the slab's middle, the orbitals that have a U started from the crystal's own filling. Near its faces they went on from a thinner slab's, which had started from that too. The free atoms were slightly shaken. The outer ions' other fillings weren't searched, and one may lie lower.", "The slab is bare and stoichiometric. A learned potential (PET-OMat) chose its cut and starting positions, from which r²SCAN+U relaxed it, with its middle held. A reconstruction may have been missed.", "The values leave out spin–orbit coupling.", "The remaining notes are on the crystal's structure and ground state.", "In our tests on oxides, the gap in r²SCAN with a U missed measured ones by 0.5 eV on average, and was about as often too wide as too narrow.", "r²SCAN+U can choose the wrong magnetic order, or give one to a crystal that really has none."], "caution": "Some of these results are doubtful; see the notes after them.", "values": {"surface_energy_J_per_m2": 0.5, "ionisation_energy_eV": 2.25, "electron_affinity_eV": 1.01, "ionisation_energy_hse06_eV": 3.04, "electron_affinity_hse06_eV": 0.37, "gap_at_face_eV": 1.24, "tensile_surface_stress_averaged_over_directions_N_per_m": 1.5, "outer_atoms_move_out_from_slab_middle_A": {"Ba": -0.01, "O": -0.02}, "moment_within_spheres_of_topmost_atoms_μB": {"Mn": 3.35}, "their_moment_within_spheres_in_the_crystal_μB": {"Mn": 3.39}}, "structure": {"cell": {"a": 5.821, "b": 13.144, "c": 5.808}, "sites": [["Ba", "4i", 0, 0.3541, 0], ["Ba", "4j", 0, 0.1431, 0.5], ["Mn", "2a", 0, 0, 0], ["Ta", "2c", 0.5, 0, 0.5], ["O", "4i", 0, 0.1477, 0], ["O", "4j", 0, 0.3464, 0.5], ["O", "8o", 0.2592, 0, 0.2582]], "relaxed_in": "r²SCAN+U (U = 1.7 eV on Mn)", "starting_structure": "a calculated one, made by putting other elements into a structure from the Materials Project or the Crystallography Open Database and relaxing it with the learned potential PET-OMat", "slab": {"atoms": 84, "thickness_A": 19.7, "surface_cell": {"a": 8.22, "b": 8.22, "gamma": 90.1}}}, "ground_state": {"method": "r²SCAN+U", "program": "dft", "energy_above_hull_meV_per_atom": 0, "magnetic_order": "antiferromagnetic"}, "notes_on_the_results": {"notes": ["In HSE06 the crystal and the slab may have their open shells in different states, so its band edges are less sure."]}, "run_times": {"this_property": ["The learned potential PET-OMat, first guess at the structure, which DFT may not use (28 atoms): 19 s on 4 vCPUs (Intel Xeon).", "The learned potential PET-OMat, screening and relaxations of candidate slabs, 5 runs: from 11 s (at most 96 atoms) to 5.2 min (at most 200 atoms, 6 faces) on 16 vCPUs (AMD EPYC), summing to 13 min.", "r²SCAN+U relaxation in a fixed cell, 8 runs (spin-polarised): from 48 s (28 atoms, 36 k-points, 5 steps) to 5.4 min (112 atoms, 4 k-points, cell with vacuum, 8 steps) on 16 vCPUs (AMD EPYC), summing to 14 min.", "r²SCAN+U single point, 10 runs (spin-polarised): from 15 s (28 atoms, 36 k-points) to 2.9 min (112 atoms, 4 k-points, cell with vacuum) on 16 vCPUs (AMD EPYC), summing to 10 min.", "r²SCAN+U single point with band energies, 3 runs (spin-polarised): from 11 s (28 atoms, 18 k-points, bands at 1 k-point) to 4.3 min (84 atoms, 9 k-points, bands at 20 k-points, cell with vacuum) on 16 vCPUs (AMD EPYC), summing to 8.4 min.", "HSE06 single point with band energies (28 atoms, 18 k-points, bands at 1 k-point, spin-polarised): 49 s on 16 vCPUs (AMD EPYC).", "HSE06 single point, 2 runs (56 atoms, 4 k-points, spin-polarised, cell with vacuum): 71 to 72 min each on 16 vCPUs (AMD EPYC).", "Together these used 51 vCPU-hours.", "These runs were for 3 cuts of its faces together."]}}